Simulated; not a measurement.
{"series": "Si in place of Cu at the grain boundaries of CuAl2 (θ phase)", "what_changes": "the boundary", "about": "These values are gathered from the members' own records, and the series may have further members that aren't given here. A pair of members is compared in the methods that have both. The methods disagree on it if two put it in opposite orders, each by more than any stated margin, and it's otherwise too close to tell if one is within that margin. Signs are counted likewise. A percentage is null where the mean size is within the margin. Agreement between methods doesn't show that they're right.", "quantities": [{"quantity": "segregation energy, in eV: the guest's lowest form at the boundary less its lowest in the bulk, so negative where it's bound", "methods_and_checks": ["r²SCAN relaxations, from a learned potential's search, with the other methods as single points on those structures, scaled to their own lattices. They're at 0 K, with one guest in a small periodic cell. A guest is kept to its named sort of site, in the bulk too, though it may prefer another. In our tests on 6 cases in conducting compounds, twice the area moved the lowest segregation energy by 0.03 eV on average (3% of the mean size, and at most 0.05 eV), and the change in the work of separation by 0.02 eV on average (2% of the mean size, and at most 0.03 eV). Harder searches on other potentials found a form over 0.05 eV lower, in the bulk or at the boundary, in 1 of 20 random cases, and on the faces in 1 of 20. The wider cells were of NiAl, RuAl and TiN, the searches were in those, ZrN and TaN, and neither had a silicide or an antisite. Too few measurements could be compared to pass or fail our segregation energies in conducting compounds. Against the only one, a loosely measured free energy in NiAl, r²SCAN bound the guest too strongly, by 438% of the measured size."], "members": [{"member": "(101)[010] symmetric tilt boundary", "r²SCAN": 0.08, "PBEsol": 0.1, "RPBE": 0.09}, {"member": "(112)[1-10] symmetric tilt boundary", "r²SCAN": 0.2, "PBEsol": 0.2, "RPBE": 0.23}, {"member": "Σ5 (310)[001] symmetric tilt boundary", "r²SCAN": -0.03, "PBEsol": 0.02, "RPBE": 0.01}, {"member": "(211) twin boundary", "r²SCAN": -0.16, "PBEsol": -0.18, "RPBE": -0.13}, {"member": "metastable form of the Σ5 (310)[001] symmetric tilt boundary", "r²SCAN": -0.12, "PBEsol": -0.16, "RPBE": -0.1}], "agreement": {"margin": 0.05, "all methods": {"on_each_member's_sign": {"agree": 4, "disagree": 0, "too_close_to_tell": 1}, "on_each_pair's_order": {"agree": 9, "disagree": 0, "too_close_to_tell": 1}}, "PBEsol against r²SCAN": {"on_each_member's_sign": {"agree": 4, "disagree": 0, "too_close_to_tell": 1}, "on_each_pair's_order": {"agree": 9, "disagree": 0, "too_close_to_tell": 1}, "mean_difference": 0.002, "mean_absolute_difference_as_percent_of_the_mean_size": 22.0, "mean_absolute_difference_in_changes_between_members_as_percent_of_their_mean_size": 23.9}, "RPBE against r²SCAN": {"on_each_member's_sign": {"agree": 4, "disagree": 0, "too_close_to_tell": 1}, "on_each_pair's_order": {"agree": 9, "disagree": 0, "too_close_to_tell": 1}, "mean_difference": 0.026, "mean_absolute_difference_as_percent_of_the_mean_size": 22.0, "mean_absolute_difference_in_changes_between_members_as_percent_of_their_mean_size": 7.6}}}, {"quantity": "change in the ideal work of separation, in eV for each guest, when the boundary is parted into two free faces, with the guest in its lowest form on or just under either face", "methods_and_checks": ["r²SCAN relaxations, from a learned potential's search, with the other methods as single points on those structures, scaled to their own lattices. They're at 0 K, with one guest in a small periodic cell. A guest is kept to its named sort of site, in the bulk too, though it may prefer another. In our tests on 6 cases in conducting compounds, twice the area moved the lowest segregation energy by 0.03 eV on average (3% of the mean size, and at most 0.05 eV), and the change in the work of separation by 0.02 eV on average (2% of the mean size, and at most 0.03 eV). Harder searches on other potentials found a form over 0.05 eV lower, in the bulk or at the boundary, in 1 of 20 random cases, and on the faces in 1 of 20. The wider cells were of NiAl, RuAl and TiN, the searches were in those, ZrN and TaN, and neither had a silicide or an antisite. Too few measurements could be compared to pass or fail our changes to cohesion in conducting compounds. r²SCAN had the right sign for 0 of 2 guests that mechanical tests find to strengthen NiAl's boundaries, or for 2 of 2 with the guest left where the cut finds it. No other compound was checked."], "members": [{"member": "(101)[010] symmetric tilt boundary", "r²SCAN": -0.69, "PBEsol": -0.58, "RPBE": -0.52}, {"member": "(112)[1-10] symmetric tilt boundary", "note": "So its faces are metastable, and the value of a guest that disturbs them is unsure by up to about 0.7 eV.", "r²SCAN": -0.8, "PBEsol": -0.69, "RPBE": -0.63}, {"member": "Σ5 (310)[001] symmetric tilt boundary", "r²SCAN": -0.96, "PBEsol": -0.86, "RPBE": -0.75}, {"member": "(211) twin boundary", "r²SCAN": -0.73, "PBEsol": -0.58, "RPBE": -0.53}, {"member": "metastable form of the Σ5 (310)[001] symmetric tilt boundary", "r²SCAN": -0.86, "PBEsol": -0.66, "RPBE": -0.62}], "agreement": {"margin": 0.05, "all methods": {"on_each_member's_sign": {"agree": 5, "disagree": 0}, "on_each_pair's_order": {"agree": 8, "disagree": 0, "too_close_to_tell": 2}}, "PBEsol against r²SCAN": {"on_each_member's_sign": {"agree": 5, "disagree": 0}, "on_each_pair's_order": {"agree": 8, "disagree": 0, "too_close_to_tell": 2}, "mean_difference": 0.134, "mean_absolute_difference_as_percent_of_the_mean_size": 16.6, "mean_absolute_difference_in_changes_between_members_as_percent_of_their_mean_size": 35.8}, "RPBE against r²SCAN": {"on_each_member's_sign": {"agree": 5, "disagree": 0}, "on_each_pair's_order": {"agree": 8, "disagree": 0, "too_close_to_tell": 2}, "mean_difference": 0.198, "mean_absolute_difference_as_percent_of_the_mean_size": 24.5, "mean_absolute_difference_in_changes_between_members_as_percent_of_their_mean_size": 26.9}}}]}